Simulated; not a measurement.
{"step": "Al(acac)(CH3)2* → Al(acac)(CH3)* + CH3*", "abbreviations": {"acac": "acetylacetonate, C5H7O2"}, "face": "Al₃Sc(111)", "about": "Part of a network of reactions for the thermal atomic layer deposition of Al3Sc on itself. The slab was cut from the crystal at rev-vdW-DF2's lattice (a = 4.094 Å), and is 7.3 Å thick, with its lowest 50% of atoms held and Al and Sc outermost. In rev-vdW-DF2 it had the lowest surface energy of 9 endings of 5 low-index faces that aren't polar, each in its smallest cell, at chemical potentials midway between those of the film's equilibria with its two neighbouring solids. In rev-vdW-DF2's tests of this slab with Cl, CO and an adatom, a finer k-mesh than the energies' moved an energy of adsorption by up to 0.03 eV (2.3%), a wider cell (where the site was the same) by 0.04 eV (2.8%), and more held layers by 0.11 eV (7.6%), where the percentages are of those energies' mean size.", "method": "Plane-wave PAW DFT in our DFT code. rev-vdW-DF2 made the structures and vibrations, from starts that learned potentials proposed, and r²SCAN+rVV10, optB88-vdW and RPBE are single points on those structures. optB88-vdW is close kin to rev-vdW-DF2, so their agreement shows little, and RPBE has no dispersion, so it binds large fragments too weakly. A star marks what is adsorbed. Each fragment is alone in its cell on a clean face, where a film that grows is crowded and rough. Energies are electronic, with no zero-point energy unless they say so. The slab is Al84Sc28, with its lowest 56 atoms held, in a cell of 2.03 nm² by 25 Å, with a dipole correction. Its k-mesh is 2×2 shifted for structures and 2×2 shifted for energies, which are extrapolated from a Gaussian smearing of 0.2 eV. Each energy had a search for lower electronic states. rev-vdW-DF2's also tested for a magnet, and the other methods have spin only where it found one. Wavenumbers are with the slab held still, so by the reduced mass the stretch of a bond to one of its atoms is too low, by up to about half where that atom is much the lighter. Reactants and products are each at their lowest found, and apart, from runs that aren't among those timed here. Free molecules and solids were relaxed in rev-vdW-DF2 too, in cells and meshes of their own, and each method has one cutoff for them and the slab. Atoms count as bonded within 1.22 times the sum of their covalent radii plus 0.1 Å, and hollows of different stacking aren't told apart.", "search": "The learned potential PET-MAD began 18 scans and 40 guesses with the bonds half made, and refined the lowest, which it also tried at 24 other places. Another learned potential climbed from 32 copies of the lowest tops. DFT tried 4 of the lowest paths, and a lower one may exist. Moves between sites and conformers are taken to be faster than the step. One calculator jumped between all these structures, which is the likely cause of any warning on its trajectory's energy.", "known_errors": ["Against 15 barriers of small molecules on Ru, Rh, Ir and NiAl, derived from measurements (three are those of functionals that match molecular beams, one of them RPBE), the mean absolute error was 0.41 eV (46% of the mean size) in rev-vdW-DF2, 0.50 (55%) in r²SCAN+rVV10, 0.35 (39%) in optB88-vdW and 0.16 (18%) in RPBE. On average rev-vdW-DF2 put the 7 from the gas 0.56 eV (77%) too low, the 5 splittings on the surface 0.29 eV (31%) too low and the 3 recombinations 0.28 eV (22%) too high. In rev-vdW-DF2, 29 differences between them of over 0.2 eV (0.87 on average) were 58% off, and 86% had the right sign. So rev-vdW-DF2 missed our pass mark (0.2 eV and 25%, with differences under 50% off and 85% right in sign). RPBE met it. Trends between faces are barely tested. No measured case had a halogen, a precursor or a large ligand, or was on Mo or a silicide.", "In all 26 whole reactions that were checked against tabulated enthalpies (of metal halides, carbonyls and RuO₄), all four methods put the way from the gaseous precursor to the film too far uphill, by a mean 1.6 to 1.9 eV a molecule (47% to 57% of the mean size). Their spread doesn't show this error, and how it's shared among the steps is unknown.", "A random 162 steps were searched again on PET-MAD alone, about three times as hard and from another seed. In rev-vdW-DF2 its top was over 0.1 eV lower (about 14% of a typical barrier) in 24, and that much higher in 11. Only 10 of the lower ones were converged saddles that lead to the products, and those were at most 0.5 eV lower.", "As a test of the program alone, VASP made r²SCAN+rVV10 single points on the same structures for 1099 steps of smaller fragments without spin. Its barriers differed from our DFT code's by a mean 0.004 eV (0.6% of their mean size), and by at most 0.03."], "outcome": "The top is a saddle that was converged on DFT's forces, with a negative curvature along its mode. DFT relaxations from its two sides gave the structures before and after it. Those could stop at 0.05 eV/Å, so either may be a shelf and no true minimum.", "top_above_the_reactants_eV": {"rev-vdW-DF2": 0.91, "r²SCAN+rVV10": 1.0, "optB88-vdW": 0.94, "RPBE": 0.76, "range": "0.24 eV, 27% of their mean size (0.09 eV without RPBE)"}, "top_above_the_free_molecule_eV": {"rev-vdW-DF2": -0.6, "r²SCAN+rVV10": -0.59, "optB88-vdW": -0.7, "RPBE": 1.34, "range": "2.04 eV, 253% of their mean size (0.11 eV without RPBE)", "signs": "differ, but only by RPBE's"}, "reaction_energy_eV": {"rev-vdW-DF2": -0.04, "r²SCAN+rVV10": -0.05, "optB88-vdW": 0.0, "RPBE": -0.18, "range": "0.18 eV, of values near zero (0.05 eV without RPBE)", "signs": "too near zero to tell"}, "rates": {"about": "By transition-state theory, at kT/h over the highest in free energy of the top and the two sides, with no tunnelling, diffusion or count of equivalent paths. Where two fragments meet, a constant is per site, and is to be multiplied by both coverages. The adsorbate's atoms vibrate harmonically on a rigid slab, with imaginary modes and those under 50 cm⁻¹ raised to that, which understates the entropy of what is loosely bound.", "°C": [200, 300, 400], "forward": {"rev-vdW-DF2_zero_point_change_to_the_top_eV": -0.02, "rev-vdW-DF2_prefactor_over_the_top_at_300_°C_per_s": "4.6e+13", "log10_rate_constant_per_s": {"rev-vdW-DF2": [4.2, 5.9, 7.1], "r²SCAN+rVV10": [3.2, 5.1, 6.4], "optB88-vdW": [3.9, 5.6, 6.9], "RPBE": [5.7, 7.2, 8.2], "range": [2.5, 2.1, 1.8], "range_without_RPBE": [1.0, 0.8, 0.7]}}, "backward": {"rev-vdW-DF2_zero_point_change_to_the_top_eV": -0.01, "rev-vdW-DF2_prefactor_over_the_top_at_300_°C_per_s": "2.6e+13", "log10_rate_constant_per_s": {"rev-vdW-DF2": [3.4, 5.2, 6.4], "r²SCAN+rVV10": [2.4, 4.3, 5.7], "optB88-vdW": [3.5, 5.3, 6.5], "RPBE": [3.5, 5.3, 6.5], "range": [1.1, 1.0, 0.8], "range_without_RPBE": [1.1, 1.0, 0.8]}}, "from_the_gas": {"about": "Of an ideal gas that is trapped at every collision, and then either leaves or takes this step, on 15 sites a nm².", "collisions_per_site_and_s_at_10_Pa": [6500.0, 5900.0, 5400.0], "log10_chance_per_collision": {"rev-vdW-DF2": [-0.3, -1.0, -1.7], "r²SCAN+rVV10": [-0.3, -1.1, -1.8], "optB88-vdW": [0.0, -0.4, -1.0], "RPBE": [-20.5, -18.0, -16.2], "range": [20.5, 17.6, 15.2], "range_without_RPBE": [0.3, 0.7, 0.8]}}}, "in_rev-vdW-DF2": {"apart": {"Al(acac)(CH3)2*": "Al to 2 Al and 1 Sc; C to 1 Sc; H to 1 Sc; O to 2 Al and 1 Sc; O to 1 Al and 1 Sc", "Al(acac)(CH3)*": "Al to 2 Al and 1 Sc; O to 1 Sc; O to 2 Al and 1 Sc", "CH3*": "C to 1 Al and 1 Sc; H to 1 Sc"}, "along_the_path": {"before": {"eV_against_the_top_on_the_structures_mesh": -0.65, "parting_Al1–C2_Å": 1.97, "bonded": "Al to 1 Al and 1 Sc; C to 1 Al and 1 Sc; O to 1 Sc; O to 1 Al and 1 Sc"}, "top": {"eV_against_the_top_on_the_structures_mesh": 0.0, "parting_Al1–C2_Å": 2.94, "bonded": "Al to 1 Al and 1 Sc; C to 1 Al; C to 1 Al and 1 Sc; O to 1 Sc; O to 1 Al and 1 Sc"}, "after": {"eV_against_the_top_on_the_structures_mesh": -0.84, "parting_Al1–C2_Å": 4.08, "bonded": "Al to 2 Al and 1 Sc; C to 1 Al and 1 Sc (×2); H to 1 Sc; O to 1 Sc; O to 1 Al"}}, "at_the_top": {"bonds_to_the_slab_Å": {"Al1–Al(s)": [2.55], "Al1–Sc(s)": [2.97], "C2–Al(s)": [2.06], "C14–Al(s)": [2.21], "C14–Sc(s)": [2.79], "O15–Sc(s)": [2.12], "O23–Al(s)": [1.89], "O23–Sc(s)": [2.25]}, "own_bonds_Å": {"Al1–C6": 1.95, "C10–C14": 1.52, "Al1–O15": 1.79, "C14–O15": 1.47, "C14–C16": 1.5, "C16–C18": 1.36, "C18–C19": 1.5, "C18–O23": 1.37}, "bader_charge_e": -2.47, "bader_charges_e": {"Al1": 1.29, "C2": -0.69, "C6": -0.72, "C10": 0.03, "C14": -0.11, "O15": -1.34, "C16": -0.06, "C18": 0.46, "C19": 0.02, "O23": -1.4}, "work_function_eV": {"clean": 4.43, "with_it": 4.01}, "d_band_centre_of_the_bonded_atoms_when_clean_eV": 1.96, "largest_move_of_a_slab_atom_Å": 0.33, "wavenumbers_cm-1": "56i 34 64 78 84 90 104 116 128 134 159 165 196 204 211 222 251 263 299 341 404 406 444 495 538 549 573 612 623 637 649 664 759 807 865 931 999 1015 1022 1044 1131 1131 1160 1167 1316 1347 1357 1386 1390 1395 1414 1415 1415 1422 1424 1595 2880 2884 2902 2933 2954 2955 2967 2974 3003 3009 3023 3037 3047", "structure_Å": "Al1 0.00 0.00 2.17; C2 -1.26 2.64 2.38; H3 -1.72 3.58 2.74; H4 -1.81 1.83 2.89; H5 -0.21 2.66 2.74; C6 0.89 -0.07 3.90; H7 1.55 -0.96 3.94; H8 1.52 0.82 4.08; H9 0.16 -0.16 4.72; C10 -3.32 -2.16 2.93; H11 -3.07 -1.84 3.95; H12 -4.06 -1.45 2.53; H13 -3.80 -3.16 2.98; C14 -2.06 -2.19 2.07; O15 -1.60 -0.79 2.01; C16 -1.06 -3.11 2.71; H17 -1.44 -3.61 3.61; C18 0.22 -3.43 2.41; C19 1.06 -4.33 3.27; H20 1.94 -3.78 3.64; H21 0.50 -4.71 4.13; H22 1.42 -5.19 2.68; O23 0.91 -2.96 1.32; Sc(s) -1.97 -0.36 -0.03; Al(s) 0.83 0.69 -0.14; Al(s) -1.45 2.56 0.33; Al(s) -2.53 -3.17 0.14; Sc(s) 2.36 -4.01 -0.04; Al(s) 0.32 -2.07 -0.24"}}, "notes": ["Whatever has over nine atoms other than H is in a wider cell than the rest. Each energy is taken against its own cell's clean slab.", "In RPBE the reactant lies above the free molecule at this structure, so that method's rates here mean little.", "No barrier was sought between the gas and its adsorbed state."], "run_times": ["a search for a fragment's poses with the learned potential PET-MAD (135 atoms): 1,514 s on 16 vCPUs (Intel Xeon).", "a search for a step's saddles with the learned potential PET-MAD (135 atoms): 2,790 s on 16 vCPUs (AMD EPYC).", "rev-vdW-DF2 search for a saddle and its ends in our DFT code, with the learned potential PET-MAD choosing the steps, 2 runs (135 atoms): 1,000 to 3,598 s each on 16 vCPUs (AMD EPYC, Intel Xeon).", "rev-vdW-DF2 relaxation of a slab in our DFT code (112 atoms): 53 s on 16 vCPUs (AMD EPYC).", "rev-vdW-DF2 single point on a slab in our DFT code, with a search for lower electronic states, 3 runs (112 to 135 atoms): 30 to 324 s each on 16 vCPUs (AMD EPYC).", "r²SCAN+rVV10 single point on a slab in our DFT code, with a search for lower electronic states, 2 runs (112 to 135 atoms): 107 to 126 s each on 16 vCPUs (AMD EPYC).", "optB88-vdW single point on a slab in our DFT code, with a search for lower electronic states, 2 runs (112 to 135 atoms): 43 to 112 s each on 16 vCPUs (AMD EPYC, Intel Xeon).", "RPBE single point on a slab in our DFT code, with a search for lower electronic states, 2 runs (112 to 135 atoms): 31 to 36 s each on 16 vCPUs (AMD EPYC).", "searches for saddles and their ends with a learned potential, and not DFT (135 atoms): 47 s on one shared H100.", "rev-vdW-DF2 force constants of an adsorbate by finite differences in our DFT code, 4 runs (135 atoms): 656 to 1,849 s each on 16 vCPUs (AMD EPYC, Intel Xeon)."]}